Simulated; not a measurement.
{"formula": "Sc7Zr3", "space_group": "C2/m", "property": "magnetic moments under pressure", "method": {"name": "r²SCAN, from cells of slightly less and more volume with the shape and atoms relaxed, at 0 K", "program": "dft", "known_error": "In our tests of r²SCAN on three strongly magnetic metals, the net moment's fall with pressure was within 12% of the measured one in two of them, but three times too small in YFe₂, and in 29 crystals whose d ln m/d ln V was 1 or more, another meta-GGA found no magnetic order in half, and typically differed by a factor of two in the rest."}, "caution": "Some of these results are doubtful; see the notes after them.", "values": {"log_moment_slope_with_log_volume": 5.63, "hydrostatic_bulk_modulus_GPa": 62.0}, "structure": {"cell": {"a": 16.599, "b": 4.558, "c": 6.527, "beta": 101.74}, "sites": [["Sc", "2a", 0, 0, 0], ["Sc", "4i", 0.1985, 0, 0.6069], ["Sc", "4i", 0.3987, 0, 0.1999], ["Sc", "4i", 0.4004, 0, 0.6971], ["Zr", "2c", 0, 0, 0.5], ["Zr", "4i", 0.2036, 0, 0.0917]], "relaxed_in": "r²SCAN", "starting_structure": "a calculated one from the Alexandria database"}, "ground_state": {"method": "r²SCAN", "program": "dft", "energy_above_hull_meV_per_atom": 74, "magnetic_order": "antiferromagnetic", "kind_of_order_is_decided_in_this_method": false}, "notes_on_the_results": {"notes": ["With 2% less and more volume (steps of 0.02 in ln V), and the shape and atoms relaxed, in the same magnetic order, the pressure changes by +1.28 and −1.20 GPa, which is a bulk modulus of 62.0 GPa. Each 1% of volume changes a by 0.32%, b by 0.35% and c by 0.33%, and the angles too.", "The integral of the spin density's size, which is 0.24 μB per atom, changes by −12.19% when squeezed and by +10.32% when stretched, so d ln m/d ln V is 5.63.", "Its elastic constants didn't settle whether the structure is mechanically stable, and these results are for it with its symmetry kept.", "The remaining notes are on the crystal's structure and ground state.", "The magnetic order is undecided, since the lowest states are too close to rank with confidence. DFT often gives a metal weak moments that the real one lacks, so this one's may not be real."]}, "run_times": {"this_property": ["r²SCAN relaxation in a fixed cell, 7 runs (10 atoms, 405 k-points, spin-polarised): from 1.8 min (1 step) to 7.2 min (4 steps) on 16 vCPUs, summing to 33 min."]}}